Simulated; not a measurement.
{"formula": "Ru2Si3", "space_group": "Pbcn", "property": "relaxed structure and ground state", "method": {"name": "PBEsol", "program": "dft", "in_general": "The crystal is relaxed with density functional theory in a plane-wave PAW code, using PBEsol, a GGA functional, with spin. DFT starts from a learned potential's guess (PET-MAD or PET-OMat) where that lies near the starting structure, and from the starting structure too where the guess goes far. A few collinear magnetic orders are tried wherever a moment survives, and the relaxation keeps the starting symmetry unless such an order lowers it. All this is at 0 K, for perfectly ordered crystals, without zero-point energy, spin–orbit coupling, a Hubbard U or long-range dispersion forces."}, "structure": {"cell": {"a": 11.022, "b": 8.938, "c": 5.517}, "sites": [["Ru", "4c", 0, 0.0408, 0.25], ["Ru", "4c", 0, 0.5751, 0.25], ["Ru", "8d", 0.2461, 0.1874, 0.2356], ["Si", "8d", 0.0735, 0.2073, 0.9441], ["Si", "8d", 0.1301, 0.3926, 0.3941], ["Si", "8d", 0.1803, 0.063, 0.5866]], "relaxed_in": "PBEsol", "starting_structure": "a calculated one from the Materials Project", "before_relaxation": {"space_group": "Pbcn", "cell": {"a": 11.091, "b": 8.951, "c": 5.543}, "sites": [["Ru", "4c", 0, 0.0399, 0.25], ["Ru", "4c", 0, 0.5762, 0.25], ["Ru", "8d", 0.2456, 0.1878, 0.2369], ["Si", "8d", 0.0741, 0.2056, 0.9418], ["Si", "8d", 0.1321, 0.3962, 0.3963], ["Si", "8d", 0.1797, 0.0628, 0.5868]]}}, "values": {"volume_Å3_per_atom": 13.59, "density_g_per_cm3": 7.0, "formation_energy_eV_per_atom": -0.694, "band_gap_eV": 0.54, "least_direct_gap_eV": 0.54, "magnetic_order": "none"}, "notes_on_the_results": {"notes": ["Relaxed Ru₂Si₃: space group Pbcn, 40 atoms in the primitive cell, 13.59 Å³ per atom, 7.00 g/cm³", "Neighbours: Ru1 has 8 Si at 2.37 to 2.73 Å and 4 Ru (2 at 2.85 and 2 at 3.01 Å). Ru2 has 6 Si (2 at 2.31, 2 at 2.36 and 2 at 2.45 Å) and 4 Ru (2 at 2.97 and 2 at 3.07 Å). Ru3 has 7 Si at 2.35 to 2.51 Å and 4 Ru (1 at 2.97, 2 at 2.98 and 1 at 3.01 Å). Si1 has 5 Ru at 2.36 to 2.59 Å and 3 Si (1 at 2.63, 1 at 2.69 and 1 at 2.80 Å). Si2 has 4 Ru at 2.31 to 2.45 Å and 2 Si at 2.72 and 2.80 Å. Si3 has 5 Ru at 2.35 to 2.73 Å and 4 Si (1 at 2.63, 1 at 2.72 and 2 at 2.80 Å).", "Formation energy: −0.694 eV per atom, from hcp Ru (space group P6_3/mmc) and Si (space group Fd-3m).", "Magnetism: no moments survive from a start with parallel spins.", "Band gap (PBEsol): 0.54 eV, direct, at Γ."]}, "run_times": {"this_calculation": ["The learned potential PET-MAD, first guess at the structure, which DFT may not use (40 atoms): 13 s on 4 vCPUs (AMD EPYC).", "PBEsol single point (40 atoms, 16 k-points, spin-polarised): 2.5 min on 4 vCPUs (Intel Xeon).", "PBEsol single point, 2 runs (40 atoms): 11 s (90 k-points) and 13 s (96 k-points) on 16 vCPUs (AMD EPYC).", "PBEsol relaxation (40 atoms, 32 k-points, 6 steps): 23 s on 16 vCPUs (Intel Xeon).", "PBEsol single point with band energies, 2 runs (40 atoms, 54 k-points): 14 s (bands at 4 k-points) and 22 s (bands at 69 k-points) on 16 vCPUs (AMD EPYC).", "Together these used 33 vCPU-minutes."]}}